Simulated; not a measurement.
{"film": "amorphous In–Ga oxide (In:Ga = 1:5)", "defect": "one added H", "series": "Added H atoms in amorphous In–Ga oxide (In:Ga = 1:5), from site to site", "method": "Plane-wave PAW DFT in our DFT code, at the one k-point (¼, ¼, ¼) and at the film's own fixed lattice. r²SCAN found the structures, with the middle of a smooth cutoff at 330 eV in the searches and then at 540 eV. HSE06, DD-PBE0 and HISS are single points at those structures, at 510 eV. DD-PBE0 has 1/ε∞ = 0.298 of exact exchange, by the film's calculated ε∞, and HISS is a double range-separated hybrid. An even number of electrons was relaxed without spin, and then tested for a lower magnetic state in r²SCAN, but in the hybrids only at saddles with a narrow gap. \"HSE06, relaxed\" is no single point, but has each structure converged again in HSE06. At each charge DFT relaxed starting structures about the site, and for a full shell that stayed there a learned potential proposed more. The lowest form at the site was taken, which needn't be the lowest in the cell. Where hops were searched, it then settled, step by step, into any lower minimum that it reaches with its electrons kept, either over less than 0.2 eV or, if that minimum is no hop away, by a way no higher than its lowest hop. Values are for the settled form unless they say otherwise. H was searched throughout one sphere, of radius 3.5 Å about an O, so its forms lie at different places. At +1 it's a hydroxyl. At −1 it was searched as H⁻ on metal, and separately as a hydroxyl beside two electrons that metals trap within 4.2 Å of the H, and a level takes the lower of those in each method unless it says otherwise. That second search mostly began by drawing two metals together as the O between them made way. It had no learned potential, hops or settling, so how fast its form arises is unknown, and charge 0 wasn't started from it. A formation energy has the Fermi level at the conduction edge, counts O from ½O₂ and H from ½H₂ at rest, and has Kumagai and Oba's correction for a charge's images. A level (q/q′) is the Fermi level at which those charges tie. Levels are counted from the same method's conduction edge in the perfect cell, with its atoms at rest, so a negative one is in the gap and a positive one in the band. That edge is at Γ, from a 2×2×2 mesh. Electrons that spread over more than a quarter of the atoms are the band's, and give no value. Atoms' shares and charges, lengths and harmonic wavenumbers are r²SCAN's. A free energy adds the ideal gas and three modes for each atom that comes or goes, and no other change in the film's vibrations or edges. To see whether the glass itself had relaxed, each full shell's form was undone, with any missing O put back in the best of up to 25 holes. A form one hop away wasn't, and may include such a gain. It's the end of one of the lowest few hops, and others may end lower. In, Ga and Zn count as bonded to O within 2.65, 2.35 and 2.5 Å, and to H within 2.45, 2.2 and 2.25. A bond to O is broken or made if it passes that by 0.15 Å on both sides. Coordinates are in Å from the O, the vacant site, the H or the middle of two H.", "film's_making": "The film is modelled by 8 cubic, periodic and stoichiometric cells of 180 atoms, with no surface and no hydrogen of their own. A learned potential cooled each from a melt, at 10 K/ps from 1,900 to 700 K, at no pressure. r²SCAN relaxed the cells to zero pressure, though a cube keeps a shear stress of about 1 GPa, and aged them: it put a vacancy (neutral, and +2) or a proton at each O, or a hydride beside each metal atom, relaxed, undid that and relaxed again, and kept any form that was over 0.04 eV lower with no O–O or metal–metal bond. A wider search can still find lower ones. A sputtered or ALD film isn't made so, and its structure may differ.", "known_errors": "At 34 sites r²SCAN's search was repeated with twice the effort and another seed. Of their 60 forms, 49 kept their energy within 0.05 eV. Seven came out lower, by up to 0.4 eV (about 30% of r²SCAN's gap), and four higher, by up to 0.75. Forms in five compositions were relaxed again in cells eight times as large, in r²SCAN at the lower cutoff and with no new search. Some bare vacancies then gave their electrons to the band, and fell by 0.4 to 1.5 eV (30% of r²SCAN's gap or more), so the small cell can hold forms that a film wouldn't. They were all three neutral ones whose filled level lay within 0.3 eV of the conduction edge, three of 13 from there to 0.7, and seven of nine at +1 within 0.6, but none of 13 deeper forms. With electrons kept at the defect, 39 levels moved by 0.05 eV (root mean square; 4% of that gap), and 81 formation energies by 0.06, but 20 others, in which more than five atoms move over 0.5 Å, by 0.18 (15%). At the same structures, 16 r²SCAN levels differed in VASP by 0.04 eV, and 40 formation energies by 0.07 (root mean squares; 3 and 5% of the gap). From each method's conduction edge, 29 levels lay on average 0.57 eV higher in r²SCAN than in the RPA with G₀W₀'s edge, and 0.40 higher in HSE06 (19 and 14% of G₀W₀'s gap). DD-PBE0's and HISS's differed from the RPA's by 2 and 5% of it (root mean squares), though their gaps are 17% wider. Those tests were made before the hydroxyl was searched at −1. With about twice the starts its energy stayed within 0.05 eV at 17 of 24 sites, fell at six, by up to 0.3 eV (about 25% of r²SCAN's gap), and rose at one, by 0.4. A site then also starts from the whole cell's other minima, which lowered about one in eight, by a median of 0.3 eV and up to 1.2. Others may be missed by as much. In cells eight times as large, 20 forms with two electrons trapped beside one H were relaxed again too. Five of the nine whose filled level lay over r²SCAN's conduction edge or within 0.3 eV of it gave them to the band, but none of 11 deeper ones. With their electrons kept, their levels moved by 0.05 eV (root mean square; 3% of r²SCAN's gap). With the hydroxyl, 13 r²SCAN levels differed in VASP by 0.02 eV (2% of the gap), and 11 lay on average 0.57 eV over the RPA's, HSE06's 0.36 over, DD-PBE0's 0.04 under and HISS's 0.06 over (19, 12, 1 and 2% of G₀W₀'s gap). The correction for images puts its whole charge at the H, which by a model of two point charges lowers its level by about 0.02 eV.", "lab_check": "We found no measured thermodynamic level or formation energy of this defect in an amorphous film, so those and their trends with composition are unchecked. r²SCAN and HSE06 make H a shallow donor in crystalline ZnO, In₂O₃ and β-Ga₂O₃, as H or muonium is observed to be, while DD-PBE0 and HISS put its (+1/−1) level 0.3 eV under β-Ga₂O₃'s conduction edge. In dense amorphous InGaZnO₄ each method makes the lowest H⁺ stabler than the lowest H⁻ up to the conduction edge, in all eight cells, and in HSE06 no neutral atom was stable at any of 58 sites, as measured carriers and muons imply. A hydroxyl beside two trapped electrons, which was searched after that check, is stabler than the cell's lowest H⁺ at the edge in one of them in DD-PBE0 and HISS, and in none in r²SCAN or HSE06. With no bar set, H⁻'s filled level there (at the 50 or so sites where it stood out from the valence band) was on average 27% shallower in HSE06 than a measured state that grows with H but may be OH's, and 3 to 6% deeper in HISS and DD-PBE0. Five of hydrogen's harmonic wavenumbers in crystalline ZnO and In₂O₃ were 5.3% from measured ones in r²SCAN (root mean square, with the stretches' anharmonicity taken out), which just misses our bar of 5%. HSE06's gap of amorphous InGaZnO₄ is 21% under measured ones, and DD-PBE0's and HISS's are 8 to 9% over.", "cell": {"atoms": "In12 Ga60 O108", "side_Å": 12.97, "film's_density_g/cm³": 5.5}, "site": "cell 1, site 114, an O that was chosen at random, apart from its cell's others", "cell's_gap_eV": {"r²SCAN": 2.09, "HSE06": 3.2, "DD-PBE0": 4.38, "HISS": 4.18, "HSE06, relaxed": 3.23}, "calculated_static_permittivity_in_the_correction": 11.8, "charges": [{"charge": "+1", "starting_structures": "58, of which 9 went to another place or bonding", "hydrogen_is": "a hydroxyl", "hydrogen": [{"nearest_O_Å": 0.967, "next_O_Å": 2.27, "between_those_O_Å": 3.15, "nearest_O's_metals": "Ga at 1.89 Å (4 O), Ga at 2.00 Å (5 O)", "Bader_charge_e": 0.59}], "from_the_chosen_site_Å": 2.95, "film's_change": {"furthest_move": "O by 0.65 Å", "move_over_0.5_Å": "1 O", "bonds_broken": "1 Ga–O"}, "atoms_within_3.5_Å_xyz": "H 0.00 0.00 0.00; O -0.40 0.57 0.67; O 0.21 -0.67 -2.16; Ga -0.96 2.26 0.02; Ga 0.10 0.05 2.53; O 1.13 -1.39 1.81; Ga -1.53 -1.08 -1.95; Ga 0.73 1.11 -2.43; O -2.69 -0.57 -0.58; O -0.68 2.07 -1.78; Ga 2.75 -1.00 0.98; O 2.36 1.38 -1.53; O 2.78 -1.31 -0.79; Ga -2.81 -0.83 1.22; O -1.65 -0.68 2.76; O 0.64 1.84 2.72", "H's_wavenumbers_cm⁻¹": [3705, 982, 530], "formation_energy_eV": {"r²SCAN": -0.05, "HSE06": 0.15, "DD-PBE0": 0.6, "HISS": 0.42, "HSE06, relaxed": 0.17}, "of_which_the_images'_correction_in_r²SCAN_eV": 0.13, "a_lower_form_one_hop_away": {"hop": "the proton moves to another O", "barrier_in_r²SCAN_eV": 0.92, "formation_energy_eV": {"r²SCAN": -0.22, "HSE06": 0.0, "DD-PBE0": 0.48, "HISS": 0.36, "HSE06, relaxed": 0.03}}, "to_add_for_a_free_energy_eV": {"for its H, against 0.05 bar of H₂": {"100 °C": 0.44}}}, {"charge": "0", "searched_without": "any start from the hydroxyl beside trapped electrons, which with one electron may be a form too, and the lowest", "starting_structures": "2, of which 1 gave electrons to the conduction band", "hydrogen_is": "H on metal", "hydrogen": [{"nearest_O_Å": 2.464, "its_metals": "Ga at 2.18 Å (4 O)", "Bader_charge_e": 0.0}], "from_the_chosen_site_Å": 2.72, "film's_change": {"furthest_move": "O by 0.10 Å"}, "formation_energy_eV": {"r²SCAN": 2.21, "HSE06": 2.37, "DD-PBE0": 2.37, "HISS": 2.38}}, {"charge": "−1", "searched_as": "H⁻ on metal", "starting_structures": "45, of which 12 went to another place or bonding and 4 gave electrons to the conduction band", "hydrogen_is": "H on metal", "hydrogen": [{"nearest_O_Å": 2.379, "its_metals": "Ga at 1.53 Å (3 O)", "Bader_charge_e": -0.35}], "from_the_chosen_site_Å": 2.82, "film's_change": {"furthest_move": "Ga by 1.00 Å", "move_over_0.5_Å": "1 Ga", "bonds_broken": "1 In–O and 1 Ga–O", "bonds_made": "1 In–O"}, "atoms_within_3.5_Å_xyz": "H 0.00 0.00 0.00; Ga -0.71 0.48 -1.26; O 1.53 0.60 1.72; O -2.15 -0.62 1.41; O 1.32 -1.82 -1.42; O -0.65 2.47 0.81; O -2.43 1.14 -0.79; O 0.52 1.22 -2.47; O -1.26 -0.95 -2.35; Ga -2.24 1.33 1.11; Ga 0.37 1.98 2.39; In 2.00 -0.31 -2.67; Ga 3.11 0.95 0.80; O 3.16 0.61 -0.96; Ga 1.89 -1.01 2.62; Ga -1.35 -0.61 3.06; O -1.30 1.21 2.91; Ga -2.63 -2.13 0.52; In -0.41 -2.80 -1.97; O -1.30 -3.24 -0.08", "H's_wavenumbers_cm⁻¹": [2076, 724, 640], "highest_filled_Kohn–Sham_level_with_over_8%_on_H,_where_near_or_over_the_valence_edge_eV": {"r²SCAN": -1.69, "HSE06": -2.65, "DD-PBE0": -3.8, "HISS": -3.55, "HSE06, relaxed": -2.69}, "formation_energy_eV": {"r²SCAN": 0.96, "HSE06": 0.78, "DD-PBE0": 0.29, "HISS": 0.41, "HSE06, relaxed": 0.76}, "of_which_the_images'_correction_in_r²SCAN_eV": 0.12, "to_add_for_a_free_energy_eV": {"for its H, against 0.05 bar of H₂": {"100 °C": 0.33, "250 °C": 0.45}}}, {"charge": "−1", "searched_as": "a hydroxyl beside two trapped electrons", "starting_structures": "87, of which 38 went to another place or bonding and 15 gave electrons to the conduction band", "hydrogen_is": "a hydroxyl", "hydrogen": [{"nearest_O_Å": 0.976, "next_O_Å": 1.84, "between_those_O_Å": 2.81, "nearest_O's_metals": "Ga at 1.98 Å (5 O), In at 2.29 Å (5 O), In at 2.57 Å (4 O)", "Bader_charge_e": 0.61}], "trapped_electrons": {"of_the_highest_filled_level": "In with 4 O has 21% (and gains 0.63 e), In with 4 O has 16% (and gains 0.49 e)", "closest_of_those_metals": "In–In at 2.84 Å, against 3.38 in the perfect film"}, "from_the_chosen_site_Å": 3.47, "film's_change": {"furthest_move": "O by 1.78 Å", "move_over_0.5_Å": "2 O", "bonds_broken": "2 In–O", "bonds_made": "1 Ga–O"}, "atoms_within_3.5_Å_xyz": "H 0.00 0.00 0.00; O -0.33 -0.36 -0.84; O 0.71 0.45 1.64; O 2.36 0.53 -0.97; Ga -1.72 0.59 -1.89; Ga 2.36 0.85 0.80; O -1.35 2.29 0.78; In 1.12 -0.31 -2.60; Ga 1.11 -1.13 2.62; Ga -0.39 1.87 2.41; O -0.32 1.25 -2.90; O -2.77 -0.76 1.37; In -1.00 -2.73 -1.57; Ga -2.96 1.19 1.09; O -2.13 -1.16 -2.39; O -3.15 1.06 -0.79; O 1.24 -2.72 1.67", "H's_wavenumbers_cm⁻¹": [3494, 927, 738], "trapped_electrons'_Kohn–Sham_level_eV": {"r²SCAN": -0.98, "HSE06": -1.67, "DD-PBE0": -2.71, "HISS": -2.26, "HSE06, relaxed": -1.71}, "formation_energy_eV": {"r²SCAN": 0.95, "HSE06": 0.7, "DD-PBE0": 0.27, "HISS": 0.55, "HSE06, relaxed": 0.67}, "of_which_the_images'_correction_in_r²SCAN_eV": 0.08, "to_add_for_a_free_energy_eV": {"for its H, against 0.05 bar of H₂": {"100 °C": 0.44}}, "relaxed_at_+1,_in_r²SCAN_at_the_lower_cutoff": {"over_the_form_given_at_+1_eV": 0.26, "film's_furthest_atom_from_its_first_place_Å": 0.89}}], "level_(+1/−1)_from_the_conduction_edge_eV": {"r²SCAN": 0.5, "HSE06": 0.28, "DD-PBE0": -0.17, "HISS": 0.0, "HSE06, relaxed": 0.25}, "that_level_with_each_form_at_−1_eV": {"searched as H⁻ on metal": {"r²SCAN": 0.5, "HSE06": 0.32, "DD-PBE0": -0.16, "HISS": 0.0, "HSE06, relaxed": 0.29}, "searched as a hydroxyl beside two trapped electrons": {"r²SCAN": 0.5, "HSE06": 0.28, "DD-PBE0": -0.17, "HISS": 0.06, "HSE06, relaxed": 0.25}}, "that_level_with_the_lower_forms_one_hop_away_eV": {"r²SCAN": 0.58, "HSE06": 0.35, "DD-PBE0": -0.11, "HISS": 0.03, "HSE06, relaxed": 0.32}, "stable_charge_at_the_conduction_edge,_before_any_hop": {"r²SCAN": "+1", "HSE06": "+1", "DD-PBE0": "−1", "HISS": "−1", "HSE06, relaxed": "+1"}, "those_methods_agree_on_it": false, "notes": ["At charge 0, relaxing in HSE06 led to another structure, with a move of 0.1 Å, so that has no value.", "In HISS, the other charge is the stable one after that hop."], "note_on_the_runs": "A run of rough relaxations has up to four, with the time of all and the steps of the longest.", "run_times": ["rough r²SCAN relaxations of a search, in our DFT code, 54 runs (180 to 181 atoms): 77 to 3,559 s each on 4 vCPUs (AMD EPYC, AMD EPYC 9755, Intel Xeon).", "relaxations with a learned potential, and not DFT, 2 runs (181 atoms): 5 to 7 s each on one shared H100.", "r²SCAN relaxation and single point, in our DFT code, 3 runs (181 atoms): 181 to 550 s each on 8 vCPUs (AMD EPYC, Intel Xeon).", "single points in HSE06, DD-PBE0, HISS, with the search for lower states, in our DFT code, 4 runs (181 atoms): 40 to 89 s each on one H100.", "HSE06 relaxation and single point, in our DFT code, 4 runs (181 atoms): 25 to 43 s each on one H100.", "r²SCAN force constants by finite differences, in our DFT code, 3 runs (181 atoms): 331 to 615 s each on 8 vCPUs (AMD EPYC 9755, Intel Xeon).", "the molecule H₂ in each method, in our DFT code (2 atoms): 52 s on one H200.", "r²SCAN relaxation and single point, in our DFT code (181 atoms): 13 s on one H100.", "rough r²SCAN relaxations of a search, in our DFT code (181 atoms): 11 s on one H100.", "rough r²SCAN relaxations of a search, in our DFT code (180 atoms): 7 s on one H200.", "r²SCAN relaxation and single point, in our DFT code (180 atoms): 11 s on one H200.", "single points in HSE06, DD-PBE0, HISS, with the search for lower states, in our DFT code (180 atoms): 41 s on one H200.", "HSE06 relaxation and single point, in our DFT code (180 atoms): 24 s on one H200.", "single points in r²SCAN, HSE06, DD-PBE0, HISS, with the search for lower states, in our DFT code (180 atoms): 135 s on one H200.", "single points in HSE06, with the search for lower states, in our DFT code (180 atoms): 35 s on one H200."]}